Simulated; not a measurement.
{"film": "amorphous In–Hf–Zn oxide (In:Hf:Zn = 3:1:2)", "defect": "an oxygen vacancy", "series": "Oxygen vacancies in amorphous In–Hf–Zn oxide (In:Hf:Zn = 3:1:2), from site to site", "method": "Plane-wave PAW DFT in our DFT code, at the one k-point (¼, ¼, ¼) and at the film's own fixed lattice. r²SCAN found the structures, with the middle of a smooth cutoff at 330 eV in the searches and then at 540 eV. HSE06, DD-PBE0 and HISS are single points at those structures, at 510 eV. DD-PBE0 has 1/ε∞ = 0.251 of exact exchange, by the film's calculated ε∞, and HISS is a double range-separated hybrid. An even number of electrons was relaxed without spin, and then tested for a lower magnetic state in r²SCAN, but in the hybrids only at saddles with a narrow gap. \"HSE06, relaxed\" is no single point, but has each structure converged again in HSE06. At each charge DFT relaxed starting structures about the site, and for a full shell that stayed there a learned potential proposed more. The lowest form at the site was taken, which needn't be the lowest in the cell. Where hops were searched, it then settled, step by step, into any lower minimum that it reaches with its electrons kept, either over less than 0.2 eV or, if that minimum is no hop away, by a way no higher than its lowest hop. Values are for the settled form unless they say otherwise. A vacancy lies at that O site of the perfect film which is left over when all O are matched to those by the least movement, so it can move while trapped electrons stay on some of the same metals. An ionised one often settles at another site, and its main level then includes that move. Annealing, which wasn't done, would let an ionised one find lower sites and the glass close up further about it, and so raise its levels. Where no other start held two electrons, some moved metals or an O by 1 to 3 Å to make room for them, and how fast such a form arises is unknown. A formation energy has the Fermi level at the conduction edge, counts O from ½O₂ and H from ½H₂ at rest, and has Kumagai and Oba's correction for a charge's images. A level (q/q′) is the Fermi level at which those charges tie. Levels are counted from the same method's conduction edge in the perfect cell, with its atoms at rest, so a negative one is in the gap and a positive one in the band. That edge is at Γ, from a 2×2×2 mesh. Electrons that spread over more than a quarter of the atoms are the band's, and give no value. Atoms' shares and charges, lengths and harmonic wavenumbers are r²SCAN's. A free energy adds the ideal gas and three modes for each atom that comes or goes, and no other change in the film's vibrations or edges. To see whether the glass itself had relaxed, each full shell's form was undone, with any missing O put back in the best of up to 25 holes. A form one hop away wasn't, and may include such a gain. It's the end of one of the lowest few hops, and others may end lower. A metal counts as bonded to O and to H within 2.65 and 2.45 Å for In, 2.75 and 2.45 Å for Hf and 2.5 and 2.25 Å for Zn. A bond to O is broken or made if it passes that by 0.15 Å on both sides. Coordinates are in Å from the O, the vacant site, the H or the middle of two H.", "film's_making": "The film is modelled by 6 cubic and periodic cells of 145 atoms, with no surface and no hydrogen of their own. They're fully oxidised (In at +3, Hf at +4, Zn at +2), so no cation dopes them, and they have no carriers. A learned potential cooled each from a melt, at 30 K/ps from 1,900 to 700 K, at no pressure. Its cations began mixed at random, and cells so small can't show whether they would separate. 1 more of this film's cells was dropped for beginning to crystallise. r²SCAN relaxed the cells to zero pressure, though a cube keeps a shear stress, mostly of 1 to 2 GPa, and aged them: it put a vacancy (neutral, and +2) or a proton at each O, or a hydride beside each metal atom, relaxed, undid that and relaxed again, and kept forms that were over 0.04 eV lower with no O–O or metal–metal bond. A wider search can still find lower ones. A sputtered or ALD film isn't made so, and its structure may differ.", "known_errors": "A random sample of defects was repeated, across some tens of amorphous oxides of In or Sn with various other cations. At the same structures, 34 r²SCAN levels differed in VASP by 0.03 eV, and 70 formation energies by 0.05 (root mean squares; 2 and 4% of the gap). From each method's conduction edge, 136 levels lay on average 0.53 eV higher in r²SCAN than in the RPA with G₀W₀'s edge, and 0.38 higher in HSE06 (20 and 14% of G₀W₀'s gap). DD-PBE0's and HISS's differed from the RPA's by 2 and 4% of it (root mean squares), though their gaps are 19 and 23% wider. None of those was a one-electron level, or that of a hydroxyl's own search. The following tests are of the same methods in amorphous In–Ga–Zn oxides, and not in this film. At 34 sites r²SCAN's search was repeated with twice the effort and another seed. Of their 60 forms, 49 kept their energy within 0.05 eV. Seven came out lower, by up to 0.4 eV (about 30% of r²SCAN's gap), and four higher, by up to 0.75. Forms in five compositions were relaxed again in cells eight times as large, in r²SCAN at the lower cutoff and with no new search. Some bare vacancies then gave their electrons to the band, and fell by 0.4 to 1.5 eV (30% of r²SCAN's gap or more), so the small cell can hold forms that a film wouldn't. They were all three neutral ones whose filled level lay within 0.3 eV of the conduction edge, three of 13 from there to 0.7, and seven of nine at +1 within 0.6, but none of 13 deeper forms. With electrons kept at the defect, 39 levels moved by 0.05 eV (root mean square; 4% of that gap), and 81 formation energies by 0.06, but 20 others, in which more than five atoms move over 0.5 Å, by 0.18 (15%). Where the ionised vacancy barely stays at its site, how far it settles depends on the search. ", "lab_check": "Nothing that this method gives for defects in this film has been checked against measurements. Against six measured amorphous oxides with Sn or Mg, HSE06's gaps were on average 31% too narrow, and HISS's and DD-PBE0's 12 and 15% off (root mean squares). What follows is of the same method in oxides of In, Ga and Zn alone. We found no measured thermodynamic level or formation energy of this defect in an amorphous film, so those and their trends with composition are unchecked. In crystalline ZnO, each method makes the vacancy deep, with no stable +1 charge, as is observed. Its filled level's depth there was 32% (1.0 eV) less than its absorption peak's energy in HSE06, which misses our bar of 0.8 eV, and 9 to 11% less in DD-PBE0 and HISS. With no bar set, 53 neutral vacancies' filled levels in amorphous InGaZnO₄ were compared with the mean optical depths of states in two sorts of transistor, which were put down to vacancies only by comparison with DFT. On average HSE06's were 17 and 31% too shallow, DD-PBE0's 36 and 13% too deep, and HISS's within 15%. HSE06's gap of amorphous InGaZnO₄ is 21% under measured ones, and DD-PBE0's and HISS's are 8 to 9% over.", "cell": {"atoms": "In30 Hf10 Zn20 O85", "side_Å": 12.21, "film's_density_g/cm³": 7.16}, "site": "cell 2, site 131 (In2HfZn), an O that was chosen at random, apart from its cell's others", "that_O_in_the_perfect_film": {"its_metals_(and_how_many_O_each_has)": "Zn at 1.93 Å (4 O), In at 2.13 Å (6 O), In at 2.15 Å (6 O), Hf at 2.29 Å (6 O)", "Bader_charge_e": -1.32, "electron's_potential_energy_over_the_mean_at_O_eV": -0.29, "atoms_within_3.5_Å_xyz": "O 0.00 0.00 0.00; Zn -0.86 0.96 1.44; In 1.69 0.66 -1.11; In -1.84 -0.35 -1.06; Hf 0.46 -2.24 0.21; O 2.13 -1.46 -0.83; O -0.51 -2.18 -1.72; O -1.39 -2.21 1.13; O -2.80 0.27 0.70; O 2.11 2.19 0.65; O -1.05 2.86 1.00; O 1.25 -2.18 2.04; O 0.83 2.53 -1.88; O -1.29 0.32 -3.02; Zn 0.60 3.31 0.00; O -1.52 0.07 3.03"}, "cell's_gap_eV": {"r²SCAN": 1.65, "HSE06": 2.68, "DD-PBE0": 3.4, "HISS": 3.58, "HSE06, relaxed": 2.74}, "calculated_static_permittivity_in_the_correction": 17.2, "charges": [{"charge": "+2", "starting_structures": "29, of which 13 went to another place or bonding", "has_settled_at_another_O_site": {"its_metals_(and_how_many_O_each_has)": "Zn at 2.02 Å (4 O), In at 2.08 Å (5 O), In at 2.11 Å (5 O)", "Bader_charge_e": -1.28, "electron's_potential_energy_over_the_mean_at_O_eV": 0.63}, "from_the_chosen_site_Å": 5.58, "film's_change": {"furthest_move": "O by 2.94 Å", "move_over_0.5_Å": "5 O, 2 Zn and 2 In", "bonds_broken": "5 In–O and 4 Zn–O", "bonds_made": "5 In–O, 1 Hf–O and 6 Zn–O"}, "atoms_within_3.5_Å_xyz": "Zn 1.74 0.75 1.43; O 0.16 0.40 2.55; O -0.75 -2.18 -1.19; O 2.40 1.11 -0.36; In 1.49 0.92 -2.28; O -1.19 2.44 1.06; In -0.20 -2.81 0.82; Zn -2.72 1.44 0.33; O 2.33 -0.99 -2.00; O 1.87 -2.66 0.29; Zn 1.11 -2.43 -1.96", "formation_energy_eV": {"r²SCAN": 2.49, "HSE06": 2.52, "DD-PBE0": 3.18, "HISS": 3.43, "HSE06, relaxed": 2.57}, "of_which_the_images'_correction_in_r²SCAN_eV": 0.3, "formation_energy_at_the_chosen_site,_before_it_settles_eV": {"r²SCAN": 3.95, "HSE06": 4.18, "DD-PBE0": 4.85, "HISS": 5.34, "HSE06, relaxed": 4.26}}, {"charge": "+1", "starting_structures": "4, of which 1 gave electrons to the conduction band", "trapped_electrons": {"of_the_highest_filled_level": "In with 5 O has 21% (and gains 0.35 e), In with 5 O has 14% (and gains 0.24 e)", "closest_of_those_metals": "In–In at 3.65 Å, against 3.67 in the perfect film"}, "film's_change": {"furthest_move": "O by 1.09 Å", "move_over_0.5_Å": "10 O, 3 In, 4 Zn and 1 Hf", "bonds_broken": "8 In–O and 4 Zn–O", "bonds_made": "7 In–O and 7 Zn–O"}, "trapped_electrons'_Kohn–Sham_level_eV": {"r²SCAN": -0.5, "HSE06": -0.94, "DD-PBE0": -1.61, "HISS": -1.42, "HSE06, relaxed": -0.99}, "formation_energy_eV": {"r²SCAN": 4.44, "HSE06": 4.49, "DD-PBE0": 4.84, "HISS": 5.27, "HSE06, relaxed": 4.54}, "of_which_the_images'_correction_in_r²SCAN_eV": 0.09}, {"charge": "0", "starting_structures": "35", "trapped_electrons": {"of_the_highest_filled_level": "Zn with 3 O has 18% (and gains 0.47 e), In with 5 O has 11% (and gains 0.37 e), In with 5 O has 10% (and gains 0.40 e)", "closest_of_those_metals": "Zn–In at 2.68 Å, against 2.99 in the perfect film"}, "film's_change": {"furthest_move": "Zn by 0.27 Å"}, "atoms_within_3.5_Å_xyz": "Zn -0.80 0.87 1.20; In 1.49 0.70 -1.04; In -1.71 -0.34 -1.02; Hf 0.50 -2.39 0.18; O 2.05 -1.39 -0.74; O -1.34 -2.19 1.06; O -0.46 -2.19 -1.72; O -2.86 0.22 0.65; O 2.07 2.18 0.68; O -1.07 2.84 1.01; O -1.45 0.08 2.88; O 1.25 -2.19 2.03; O 0.75 2.60 -1.88; O -1.32 0.32 -3.03; Zn 0.57 3.32 0.04", "trapped_electrons'_Kohn–Sham_level_eV": {"r²SCAN": -0.94, "HSE06": -1.49, "DD-PBE0": -2.17, "HISS": -2.02, "HSE06, relaxed": -1.51}, "formation_energy_eV": {"r²SCAN": 4.35, "HSE06": 4.12, "DD-PBE0": 4.14, "HISS": 4.6, "HSE06, relaxed": 4.12}, "a_lower_form_one_hop_away": {"hop": "the vacancy moves", "barrier_in_r²SCAN_eV": 0.93, "formation_energy_eV": {"r²SCAN": 3.89, "HSE06": 3.61, "DD-PBE0": 3.63, "HISS": 4.08, "HSE06, relaxed": 3.58}}}], "level_(+2/0)_from_the_conduction_edge_eV": {"r²SCAN": 0.93, "HSE06": 0.8, "DD-PBE0": 0.48, "HISS": 0.59, "HSE06, relaxed": 0.77}, "that_level_with_the_lower_forms_one_hop_away_eV": {"r²SCAN": 0.7, "HSE06": 0.54, "DD-PBE0": 0.23, "HISS": 0.33, "HSE06, relaxed": 0.51}, "stable_charge_at_the_conduction_edge,_before_any_hop": {"r²SCAN": "+2", "HSE06": "+2", "DD-PBE0": "+2", "HISS": "+2", "HSE06, relaxed": "+2"}, "those_methods_agree_on_it": true, "levels_with_every_charge_at_the_chosen_site_eV": {"(+2/0)": {"r²SCAN": 0.2, "HSE06": -0.03, "DD-PBE0": -0.35, "HISS": -0.37, "HSE06, relaxed": -0.07}, "(+2/+1)": {"r²SCAN": 0.49, "HSE06": 0.3, "DD-PBE0": -0.01, "HISS": -0.07, "HSE06, relaxed": 0.28}, "(+1/0)": {"r²SCAN": -0.08, "HSE06": -0.36, "DD-PBE0": -0.7, "HISS": -0.67, "HSE06, relaxed": -0.42}}, "correlation_energy_U_there,_the_second_electron's_level_less_the_first's_eV": {"r²SCAN": -0.57, "HSE06": -0.67, "DD-PBE0": -0.68, "HISS": -0.6, "HSE06, relaxed": -0.69}, "notes": ["At charge +1, in r²SCAN, the highest filled level lies over the conduction edge or within 0.6 eV of it, so in a larger cell the band may take its electrons."], "note_on_the_runs": "A run of rough relaxations has up to four, with the time of all and the steps of the longest.", "run_times": ["rough r²SCAN relaxations of a search, in our DFT code, 38 runs (144 to 145 atoms): 58 to 1,790 s each on 4 vCPUs (AMD EPYC, Intel Xeon).", "relaxations with a learned potential, and not DFT, 2 runs (144 atoms): 7 to 10 s each on one shared H100.", "r²SCAN relaxation and single point, in our DFT code, 5 runs (144 to 145 atoms): 186 to 340 s each on 8 vCPUs (AMD EPYC, Intel Xeon).", "single points in HSE06, DD-PBE0, HISS, with the search for lower states, in our DFT code, 5 runs (144 to 145 atoms): 43 to 88 s each on one H100.", "HSE06 relaxation and single point, in our DFT code, 5 runs (144 to 145 atoms): 23 to 44 s each on one H100.", "the molecule O₂ in each method, in our DFT code (2 atoms): 559 s on 8 vCPUs (Intel Xeon).", "r²SCAN force constants by finite differences, in our DFT code (145 atoms): 263 s on 8 vCPUs (AMD EPYC).", "single points in r²SCAN, HSE06, DD-PBE0, HISS, with the search for lower states, in our DFT code (145 atoms): 2,142 s on 32 vCPUs (AMD EPYC).", "single points in HSE06, with the search for lower states, in our DFT code (145 atoms): 621 s on 32 vCPUs (AMD EPYC)."]}